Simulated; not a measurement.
{"formula": "HfNb3C4", "space_group": "Cmmm", "property": "optical response and colour of a metal", "method": {"name": "r²SCAN", "program": "dft", "known_error": "In our tests on 21 metals, its reflectance near 633 nm missed the measured one by 4 percentage points in the median, but by 19 to 28 in copper, TiN and AuAl₂, and in an earlier test by 38 in VN."}, "notes": ["The spectrum is that of independent particles, without local fields or spin–orbit coupling. The free electrons' damping isn't calculated, but taken as 0.1 eV. The transitions between bands are smeared by 0.1 eV, and their lifetimes, which would smooth peaks and dips, are left out.", "A reflectance is a flat surface's at normal incidence, and the colour is that of its mirror reflection in daylight. They and ε are means over polarisations. The film is free-standing and has that mean ε, and the sunlight is AM1.5G. The sphere is far smaller than the wavelength, and a value for a range is a mean over photon energy. The dip is the lowest clear local minimum from 390 to 750 nm, and its place is only rough.", "The lowest plasmon is taken as the first energy at which ε₁ rises through zero with an ε₂ under 2, or under 5 if that zero is sharp. The strongest peak of energy loss can lie far higher. Over 8 eV ε₁ often grazes zero, so the plasmon can be many eV wide, and another zero could have counted. Its energy hasn't been tested against measurement."], "structure": {"cell": {"a": 6.396, "b": 9.024, "c": 3.194}, "sites": [["Hf", "2a", 0, 0, 0], ["Nb", "2b", 0.5, 0, 0], ["Nb", "4f", 0.25, 0.25, 0.5], ["C", "4h", 0.2541, 0, 0.5], ["C", "4i", 0, 0.2522, 0]], "relaxed_in": "r²SCAN", "starting_structure": "a calculated one from the Alexandria database"}, "values": {"unscreened_plasma_energy_of_free_electrons_eV": 5.92, "polarisation_of_plasmon_and_onset": "none, as they are those of the mean ε", "lowest_plasmon_eV": 17.94, "interband_onset_eV": null, "reflectance_percent": {"450 nm": 34, "550 nm": 35, "633 nm": 43, "650 nm": 45}, "permittivity_at_633_nm": {"ε1": -0.8, "ε2": 9.4}, "dip_in_reflectance": {"wavelength_nm": 480, "reflectance_percent": 33}, "interband_ε2": {"0.5 eV": 56, "0.75 eV": 20, "1 eV": 12, "1.25 eV": 11, "1.5 eV": 10, "2 eV": 8.8, "3 eV": 9.5, "5 eV": 13}, "plasmonic_quality_−ε1/ε2_at_633_nm": 0.09, "colour_CIELAB": {"L*": 67, "a*": 6, "b*": 4, "C*": 7}, "sunlight_absorbed_by_an_opaque_piece_percent": 43, "daylight_through_a_10_nm_film_percent": 45, "width_of_hyperbolic_range_eV": 0.0, "absorption_of_a_small_sphere_in_water_um2_per_um3": {"400 to 700 nm": 18, "700 to 1350 nm": 8.4}, "mean_interband_ε2_from_800_to_2500_nm": 18}, "ground_state": {"method": "r²SCAN", "program": "dft", "energy_above_hull_meV_per_atom": 2, "magnetic_order": "none"}, "notes_on_the_results": {"notes": ["The free electrons' plasma energy is 5.92 eV (5.9 along a, 5.9 along b and 6.0 along c). The mean ε₁ first rises through zero at 2.03 eV, but with an ε₂ of 9.2 that is too damped to count as a plasmon. The lowest zero that is sharp, or has little loss, is the plasmon at 17.94 eV.", "Up to 8 eV, the mean ε₂ of the transitions between bands has a local peak of 16 at 4.5 eV. It is already over 1 at 0.3 eV, the lowest energy that is looked at, so no onset is given. A clear window, in which it stays under 1 just above the plasmon, is looked for only where the plasmon lies under 5 eV.", "At 633 nm, by axis, ε is 0.14 + 9.3i along a, −1.5 + 9.0i along b and −1.1 + 9.8i along c. Depending on the polarisation, it reflects 41% along a, 44% along b and 44% along c, a contrast of 4 points by the unrounded values.", "Between 0.5 and 5 eV, a small sphere of it in water absorbs with its most prominent peak at 1.99 eV, where its cross-section for each volume is 21 μm² per μm³ and ε is −1.1 + 8.9i for the polarisation that absorbs most. By 5 eV that cross-section has risen further, to 39. The sphere's plasmon needs ε₁ near −3.5 and a small ε₂.", "From 4.72 eV to 5.11 eV, ε₁ is negative for one polarisation and positive for another, and that is the widest of several such stretches. But to count as hyperbolic it has to be larger in size than ε₂ in both, and no such range is 0.05 eV wide. Within that stretch it comes nearest at 4.88 eV, where ε is 0.83 + 14i along a, −0.61 + 13i along b and 0.98 + 13i along c."]}, "run_times": {"this_property": ["r²SCAN single point with independent-particle optics (8 atoms, 672 k-points, 51 empty bands): 24 min on 4 vCPUs (AMD EPYC)."]}}